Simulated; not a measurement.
{"formula": "CsNaTiO3", "space_group": "Cmcm", "property": "point defect", "of": {"defect": "interstitial H"}, "method": {"name": "HSE06 supercell at one k-point, with the atoms held where r²SCAN left them after a search in PBEsol, and corrected for its size", "program": "VASP 6.6.1, with our DFT code for the band gap and the permittivities, and pydefect 0.10.1 for the correction"}, "notes": ["Charges from +1 to −1 were calculated, in a supercell of 72 atoms whose images lie 11.2 Å apart. There, at one mean-value k-point, away from Γ, VASP relaxed twelve defect structures with PBEsol, and then, with r²SCAN, the best at each charge that the defect held. A relaxation stops, often at its first step in the second functional, once it is predicted to gain under 4 meV more in the first or 8 meV in the second, and that gain is counted. One that runs out of steps may have up to 50 meV left. The size correction (after Kumagai and Oba) uses a static permittivity of 7.4 to 16.1 by axis.", "Only its likeliest places were calculated, so a lower one may have been missed. Only the nearest neighbours are listed, so longer bonds may be left out.", "In such a compound of Ti, HSE06's gap may be too wide as well as too narrow, and the levels' depths err with it.", "The remaining notes are on the crystal's structure and ground state.", "In a wide-gap oxide of Ti, V, Nb, Ta, Mo or W, the gap in r²SCAN is typically 0 to 15% below the measured edge of absorption, by our tests."], "structure": {"cell": {"a": 6.007, "b": 11.207, "c": 5.627}, "sites": [["Cs", "4c", 0, 0.2317, 0.25], ["Na", "4c", 0, 0.9265, 0.25], ["Ti", "4c", 0, 0.5484, 0.25], ["O", "4c", 0, 0.7045, 0.25], ["O", "8e", 0.2885, 0, 0]], "relaxed_in": "r²SCAN", "starting_structure": "a calculated one from the Materials Project"}, "values": {"host_band_gap_eV": 5.16, "stable_charges": [1, -1], "transition_levels": [{"charges": "+1/-1", "above_valence_band_eV": 4.19, "below_conduction_band_eV": 0.97}]}, "ground_state": {"method": "r²SCAN", "program": "our DFT code", "energy_above_hull_meV_per_atom": 0, "magnetic_order": "none"}, "notes_on_the_results": {"notes": ["VASP then ran HSE06 on three of the defect's structures and on the perfect cell, with the atoms held. Those are the states that were stable in r²SCAN or might become so, and the hybrid hasn't tested any other charge. The valence-band top is the perfect cell's highest level, moved by r²SCAN's step from its k-point to the true top, and the gap of 5.2 eV is HSE06's by our DFT code.", "As the Fermi level rises through the gap, the defect's charge goes from +1 to −1. (+1/−1) lies 4.19 eV above the valence-band top and 0.97 eV below the conduction-band bottom. It takes more than one electron at once (negative U), and there the charge 0 lies 0.13 eV higher.", "Counting from the valence-band top, the study from r²SCAN's energies, in the same gap, has (+1/0) at 3.90 eV; (0/−1) unsettled at 4.16 eV. That study's energy at a charge of 0 isn't plain r²SCAN's, whose self-interaction tends to spread a carrier. The trapped electron's energy is taken from its orbital, as calculated in the same structure without that carrier.", "At a charge of +1, it has 1 O at 0.97 Å. At a charge of −1, it has 2 Ti at 1.85 to 1.92 Å, 2 O at 2.19 Å and 1 Cs at 2.37 Å.", "With self-interaction taken out, the study in r²SCAN traps an electron 1.26 eV from the conduction-band bottom, at a charge of 0. Methods can differ by half an eV or more on such a carrier, even on one structure."], "on_the_method": {"known_error": "This sort of defect wasn't checked systematically, but donors' levels deeper than 0.1 eV were 0.3 eV from measured ones on average, and anion vacancies' 0.5 eV."}}, "run_times": {"this_property": ["Our DFT code, r²SCAN single point (12 atoms, 48 k-points): 11 s on 4 vCPUs (Intel Xeon).", "Our DFT code, HSE06 single point with band energies, 2 runs (12 atoms, 36 k-points, bands at 1 k-point): 20 s each on 16 vCPUs (AMD EPYC).", "Our DFT code, r²SCAN single point with band energies (12 atoms, 90 k-points, bands at 4 k-points): 15 s on 4 vCPUs (Intel Xeon).", "Our DFT code, r²SCAN DFPT Γ-point phonons, permittivity and Born charges with their ground state (12 atoms, 48 k-points, further k-points of its own for the field's response): 19 s on 16 vCPUs (AMD EPYC).", "pydefect, finite-size charge corrections, 20 runs: 1 to 3 s each on 4 vCPUs, summing to 51 s.", "Its runs, timed or not, include those on the perfect crystal, and the semilocal search for the defect's structures."]}}